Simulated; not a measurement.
{"formula": "Nb4V2Mo3", "space_group": "P-3m1", "property": "magnetic ground state among collinear orders", "method": {"name": "r²SCAN", "program": "dft", "known_error": "On metals of V to Ni other than oxides and halides in our tests, it told rightly whether a magnet has a net moment or is an antiferromagnet in 82 of 96, made strong magnets' net moments 14% too large on average, and gave moments to 13 of 22 that have no magnetic order. Its competing phases and elements may have used any of our builds. Put on one zero, their energies agreed within 0.13 meV per atom in nine of ten, but about one magnetic run in fifty ended in another state."}, "notes": ["The moments are spins alone, and a site's is that within a sphere whose radius is about 0.4 of its atom's shortest bond.", "A label such as Nb1 counts that element's sites, in the structure's order.", "Moments that are too large can reverse the polarisation's sign, as they do in iron.", "In our tests r²SCAN made most magnetic metals' net moments too large, a few by over half. A weak moment can be several times too large, and even a large one may not be real."], "caution": "Some of these results are doubtful; see the notes after them.", "structure": {"cell": {"a": 4.51, "c": 8.278}, "sites": [["Nb", "2c", 0, 0, 0.3294], ["Nb", "2d", "1/3", "2/3", 0.1099], ["V", "2d", "1/3", "2/3", 0.7699], ["Mo", "1a", 0, 0, 0], ["Mo", "2d", "1/3", "2/3", 0.448]], "relaxed_in": "r²SCAN", "starting_structure": "a calculated one from the Alexandria database"}, "values": {"magnetic_order": "ferromagnetic", "kind_of_order_is_decided_in_this_method": false, "net_moment_μB_per_formula_unit": 1.84, "magnetisation_T": 0.15, "site_moments_μB": {"Nb1": -0.05, "Nb2": -0.04, "V": 0.93, "Mo2": -0.06}, "spin_polarisation_at_fermi_level_percent": -34, "list_of_orders": [{"order": "parallel spins", "energy_meV_per_magnetic_atom": 0}, {"order": "spins opposed in none of the V–V pairs at 4.51 Å, all at 4.61 Å and none at 5.17 Å", "energy_meV_per_magnetic_atom": 0.1}, {"order": "spins opposed in 1/3 of the V–V pairs at 4.51 Å, 1/6 at 4.61 Å and 1/3 at 5.17 Å", "energy_meV_per_magnetic_atom": 9.6}, {"order": "spins opposed in 2/3 of the V–V pairs at 4.51 Å, 1/3 at 4.61 Å and 1/3 at 5.17 Å", "energy_meV_per_magnetic_atom": 15.0}]}, "ground_state": {"method": "r²SCAN", "program": "dft", "energy_above_hull_meV_per_atom": 56}, "notes_on_the_results": {"notes": ["By their coarse meshes of k-points, the list's energies can be several meV off.", "The polarisation is averaged over about 0.1 eV, and is negative since it favours the minority spin.", "The magnetic order is undecided, since the lowest states are too close to rank with confidence. One of them has opposed spins and no net moment, and the values are for another.", "This is the lowest state found from ten collinear starts. The list's distances and energies, per V, are from rougher runs with fewer k-points, on the structure relaxed from parallel spins. With the full k-points, and relaxed only where that promised a gain, the best other state lies 0.6 meV per V higher. The list leaves out further states, from +15.7 up."]}}